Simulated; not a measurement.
{"series": "iPr-dad* (iPr-dad is 1,4-diisopropyl-1,4-diazabutadiene, C8H16N2), on the clean faces of conductors", "what_changes": "the face", "about": "These values are gathered from the members' own records, and the series may have further members that aren't given here. A pair of members is compared in the methods that have both. The methods disagree on it if two put it in opposite orders, each by more than any stated margin, and it's otherwise too close to tell if one is within that margin. Signs are counted likewise. A percentage is null where the mean size is within the margin. Agreement between methods doesn't show that they're right.", "quantities": [{"quantity": "the energy of iPr-dad(g) → iPr-dad*, in eV", "methods_and_checks": ["Plane-wave PAW DFT. rev-vdW-DF2 made the structures and vibrations, from starts that learned potentials proposed, and r²SCAN+rVV10, optB88-vdW and RPBE are single points on those structures. optB88-vdW is close kin to rev-vdW-DF2, so their agreement shows little, and RPBE has no dispersion, so it binds large fragments too weakly. A star marks what is adsorbed. Each fragment is alone in its cell on a clean face, where a film that grows is crowded and rough. Energies are electronic, with no zero-point energy unless they say so. Against 9 binding energies of H, O and small molecules on Ru, Rh and Ir, derived from measurements, the mean absolute error was 0.33 eV (29% of the mean size) in rev-vdW-DF2, 0.49 (43%) in r²SCAN+rVV10, 0.33 (29%) in optB88-vdW and 0.29 (25%) in RPBE. In rev-vdW-DF2, all of them were too strong. RPBE's error is mostly that of NH₃ and two alkanes, which it binds too weakly or not at all. In rev-vdW-DF2, 7 differences between them of over 0.2 eV (0.61 on average) were 25% off, and 100% had the right sign. So rev-vdW-DF2 missed our pass mark (0.2 eV and 25%, with differences under 50% off and 85% right in sign). Trends between faces are barely tested. No measured case had a halogen, a precursor or a large ligand, or was on Mo or a compound."], "members": [{"member": "CoAl(110)", "rev-vdW-DF2": -3.23, "r²SCAN+rVV10": -3.58, "optB88-vdW": -3.19, "RPBE": -0.92}, {"member": "CoSi(100)", "note": "It has a moment, but r²SCAN+rVV10 would make the whole slab a magnet. So that method ran without spin, and its energy includes rev-vdW-DF2's change with spin, of -0.00 eV.", "rev-vdW-DF2": -2.8, "r²SCAN+rVV10": -3.16, "optB88-vdW": -2.74, "RPBE": -0.53}, {"member": "CoSi₂(110)", "rev-vdW-DF2": -2.69, "r²SCAN+rVV10": -3.12, "optB88-vdW": -2.74, "RPBE": -0.35}, {"member": "CoSi₂(111)", "rev-vdW-DF2": -2.54, "r²SCAN+rVV10": -3.06, "optB88-vdW": -2.55, "RPBE": -0.26}, {"member": "Ni(111)", "rev-vdW-DF2": -2.66, "r²SCAN+rVV10": -3.2, "optB88-vdW": -2.65, "RPBE": -0.09}, {"member": "NiAl(100)", "rev-vdW-DF2": -4.16, "r²SCAN+rVV10": -4.47, "optB88-vdW": -4.34, "RPBE": -2.08}, {"member": "NiAl(110)", "rev-vdW-DF2": -2.15, "r²SCAN+rVV10": -2.43, "optB88-vdW": -2.25, "RPBE": 0.01}, {"member": "NiSi(010)", "rev-vdW-DF2": -3.28, "r²SCAN+rVV10": -3.74, "optB88-vdW": -3.33, "RPBE": -1.27}, {"member": "NiSi(111)", "note": "It moves an atom of the slab by 0.82 Å, so it doesn't simply lie on the face as that was cut.", "rev-vdW-DF2": -3.49, "r²SCAN+rVV10": -4.0, "optB88-vdW": -3.49, "RPBE": -1.28}, {"member": "NiSi₂(111)", "rev-vdW-DF2": -2.68, "r²SCAN+rVV10": -2.99, "optB88-vdW": -2.84, "RPBE": -0.89}, {"member": "δ-Ni₂Si(100)", "rev-vdW-DF2": -2.68, "r²SCAN+rVV10": -3.12, "optB88-vdW": -2.63, "RPBE": -0.35}], "agreement": {"margin": 0.05, "all methods but RPBE": {"on_each_member's_sign": {"agree": 11, "disagree": 0}, "on_each_pair's_order": {"agree": 43, "disagree": 6, "too_close_to_tell": 6}}, "all methods": {"on_each_member's_sign": {"agree": 10, "disagree": 0, "too_close_to_tell": 1}, "on_each_pair's_order": {"agree": 40, "disagree": 8, "too_close_to_tell": 7}}, "r²SCAN+rVV10 against rev-vdW-DF2": {"on_each_member's_sign": {"agree": 11, "disagree": 0}, "on_each_pair's_order": {"agree": 44, "disagree": 1, "too_close_to_tell": 10}, "mean_difference": -0.41, "mean_absolute_difference_as_percent_of_the_mean_size": 13.9, "mean_absolute_difference_in_changes_between_members_as_percent_of_their_mean_size": 18.0}, "optB88-vdW against rev-vdW-DF2": {"on_each_member's_sign": {"agree": 11, "disagree": 0}, "on_each_pair's_order": {"agree": 46, "disagree": 1, "too_close_to_tell": 8}, "mean_difference": -0.0355, "mean_absolute_difference_as_percent_of_the_mean_size": 2.2, "mean_absolute_difference_in_changes_between_members_as_percent_of_their_mean_size": 15.5}, "RPBE against rev-vdW-DF2": {"on_each_member's_sign": {"agree": 10, "disagree": 0, "too_close_to_tell": 1}, "on_each_pair's_order": {"agree": 44, "disagree": 2, "too_close_to_tell": 9}, "mean_difference": 2.21, "mean_absolute_difference_as_percent_of_the_mean_size": 75.2, "mean_absolute_difference_in_changes_between_members_as_percent_of_their_mean_size": 37.4}}}]}